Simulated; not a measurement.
{"formula": "Sr2HgF8", "space_group": "Immm", "property": "band gap", "method": {"name": "HSE06, without phonons or spin–orbit coupling, but for the values that name the coupling", "program": "dft", "known_error": "In our tests on 27 semiconductors to which it gave under 1 eV, HSE06 missed the measured gap by 0.2 eV on average."}, "notes": ["HSE06's band edges were sought on its k-mesh, at points where the ground state's bands lie at or near their edges, and where its own levels pointed to a narrower gap. So a place that symmetry doesn't fix is usually taken from those bands, and is only rough.", "The change that spin–orbit coupling makes to the gap is from HSE06 made self-consistent with it.", "In our tests on 16 gaps under 4 eV, HSE06 with the coupling was 0.2 eV narrower than measured on average, and it can be 1 eV narrower in an ionic crystal.", "Coordinates of k are in the reciprocal axes of the conventional cell.", "The remaining notes are on the crystal's structure and ground state.", "The ground state's two gaps alone don't show whether spin–orbit coupling has inverted the bands."], "caution": "The crystal's structure or ground state is in some doubt; see the notes after the results.", "values": {"band_gap_eV": 0.83, "gap_type": "indirect", "valence_top_at": "near k = (0.51, 0, 0)", "conduction_bottom_at": "near k = (0, 0.25, 1)", "least_direct_gap_eV": 0.88, "least_direct_gap_at": "near k = (0.42, 0, 1)", "band_gap_with_spin_orbit_eV": 0.95, "least_direct_gap_with_spin_orbit_eV": 1.0}, "structure": {"cell": {"a": 4.393, "b": 5.325, "c": 12.498}, "sites": [["Sr", "4i", 0, 0, 0.3343], ["Hg", "2a", 0, 0, 0], ["F", "4h", 0, 0.2477, 0.5], ["F", "4j", 0.5, 0, 0.2221], ["F", "8l", 0, 0.2446, 0.1211]], "relaxed_in": "r²SCAN", "starting_structure": "a calculated one from the Alexandria database"}, "ground_state": {"method": "r²SCAN", "program": "dft", "energy_above_hull_meV_per_atom": 41, "band_gap_eV": 0.0, "band_gap_with_spin_orbit_eV": 0.1, "magnetic_order": "none"}, "notes_on_the_results": {"notes": ["The structure was relaxed as a metal's, since r²SCAN leaves it no gap.", "The remaining notes are on the crystal's structure and ground state.", "By the formula's charges, there are holes on its Hg or its anions, which r²SCAN may spread too far. So the real crystal may have moments or a gap, as most other salts with such holes do in our calculations."]}, "run_times": {"this_property": ["HSE06 single point with band energies, 2 runs (11 atoms, 135 k-points): 34 s (bands at 8 k-points) and 39 s (bands at 10 k-points) on 16 vCPUs (Intel Xeon).", "HSE06+SOC single point with band energies (11 atoms, 135 k-points, bands at 3 k-points): 3.1 min on 16 vCPUs (Intel Xeon).", "Together these used 69 vCPU-minutes."]}}